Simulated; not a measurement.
{"formula": "K2Sn3Br8", "space_group": "C2/m", "property": "orbital make-up of the electronic states", "method": {"name": "r²SCAN+rVV10, with Löwdin's projections of the states", "program": "our DFT code", "known_error": "In our tests on 61 crystals, our DFT code and VASP agreed within 0.05 eV on a centre and 1 point on a share nine times in ten, but another choice of orbitals often changes a share by 10 to 60% of itself, and typically moves a centre by 0.1 eV, or by 0.3 for an early metal's d and 0.7 for a metal's p."}, "notes": ["Our DFT code projects the states on free atoms' orbitals, made orthogonal by Löwdin's method, and our own script averages over energy, so counts and shares are approximate.", "A shell's centre is the mean energy of the middle 80% of its filled states, over all its element's atoms, and its marks are the means around their 10% and 90% points. Its count includes its share of the bonds, so a formally empty shell has one too.", "Energies are from the valence-band top, and states are counted down to −17 eV. A shell may have gaps between its marks, so its centre is a mean and needn't be a level. Weight in a distant band can pull a mark far out, and the centre too.", "The shares of the highest filled and the lowest empty state are means over any states that are degenerate with them. Those within 0.3 eV can differ, since a flatter band nearby can outweigh that state.", "The rest of the states lies in shells that aren't named, such as most elements' outer s, or in no orbital, as between the atoms. Most metals' empty p shells aren't projected on, so their neighbours' counts and shares take in part of that weight.", "These states are calculated without spin–orbit coupling, which would split Br 4p and Sn 5p.", "The remaining notes are on the crystal's structure and ground state.", "The gap of a halide in r²SCAN+rVV10 is typically 25 to 35% too narrow, by our tests."], "values": {"filled_shells": {"K 3p": {"electrons_per_atom": 6.0, "centre_eV": -12.85, "lower_mark_eV": -12.9, "upper_mark_eV": -12.8}, "Sn 5s": {"electrons_per_atom": 2.0, "centre_eV": -4.81, "lower_mark_eV": -6.9, "upper_mark_eV": -0.2}, "Sn 5p": {"electrons_per_atom": 1.4, "centre_eV": null, "lower_mark_eV": null, "upper_mark_eV": -2.4}, "Br 4p": {"electrons_per_atom": 5.5, "centre_eV": -2.17, "lower_mark_eV": -3.7, "upper_mark_eV": -0.9}}, "shares_within_0.3_eV_of_the_valence_band_top_percent": {"Br 4p": 69, "Sn 5s": 28, "Sn 5p": 1, "the rest": 2}, "shares_within_0.3_eV_of_the_conduction_band_bottom_percent": {"Sn 5p": 73, "Br 4p": 9, "the rest": 18}, "shares_of_the_highest_filled_state_percent": {"Br 4p": 70, "Sn 5s": 28, "Sn 5p": 1, "the rest": 1}, "shares_of_the_lowest_empty_state_percent": {"Sn 5p": 71, "Br 4p": 7, "the rest": 22}}, "structure": {"cell": {"a": 15.934, "b": 8.491, "c": 7.492, "beta": 107.89}, "sites": [["K", "4i", 0.2613, 0, 0.8291], ["Sn", "2a", 0, 0, 0], ["Sn", "4h", 0, 0.255, 0.5], ["Br", "4i", 0.1209, 0, 0.3956], ["Br", "4i", 0.3884, 0, 0.5612], ["Br", "8j", 0.1121, 0.242, 0.8978]], "relaxed_in": "r²SCAN+rVV10", "starting_structure": "a calculated one from the Open Quantum Materials Database"}, "ground_state": {"method": "r²SCAN+rVV10", "program": "our DFT code", "energy_above_hull_meV_per_atom": 57, "magnetic_order": "none"}, "notes_on_the_results": {"notes": ["Part of Sn 5p lies far down, among the s bands, which pull its lower mark down to −14.2 eV, and can pull its centre too, which comes out at −4.14 eV, so neither is given as a value.", "The highest energy at which K 3p holds most of the states is −12.75 eV, and the next band begins 6.25 eV above that."]}, "run_times": {"this_property": ["Our DFT code, r²SCAN+rVV10 single point with density of states (13 atoms, 4×4×4 k-mesh, 8×8×8 k-mesh for the density of states): 27 s on 16 vCPUs (AMD EPYC)."]}}